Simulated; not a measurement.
{"formula": "Y2FeRu3", "space_group": "R-3m", "property": "relaxed structure and formation energy", "method": {"name": "r²SCAN", "program": "dft", "known_error": "On magnetic metals in our tests, it missed measured formation enthalpies by 0.08 eV per atom and volumes by 2% on average. Its competing phases and elements may have used one too. Put on one zero, their energies agreed within 0.13 meV per atom in nine of ten, but about one magnetic run in fifty ended in another state."}, "notes": ["A learned potential took the relaxation's first steps, and DFT finished it. No distortion of lower symmetry was looked for, except any that an order of spins or orbitals brings, so the crystal may be unstable against one.", "The hull is built from a list of measured and predicted phases of these elements, in the same method. Most of those were relaxed by a learned potential and then loosely by DFT, which in a few left the potential's cell as it was.", "In our tests the cohesive energies of 22 transition metals missed by 0.4 eV per atom on average, and a compound carries its elements' errors in proportion.", "The states at the Fermi level are averaged over about 0.1 eV.", "The formation energy is relative to hcp Y (ferromagnetic in r²SCAN, unlike the real metal; the moments lower that metal by about 40 meV per Y atom), ferromagnetic bcc Fe and hcp Ru.", "Our list of phases has no other structure of this formula, so none was compared.", "r²SCAN puts the magnetic metals Cr, Fe and Co too low in energy beside many of their compounds, so one that has been made can seem unstable, most of all where that element is among its competing phases. In our tests, the formation energies of CoSb, Co₂P, Zr₂Co, HfCo₂, FeGe, FeSi and Cr₃Si lay about 0.1 to 0.2 eV per atom above measured ones, but those of Pt's alloys with Cr or Fe (CrPt₃, FePt, FePt₃ and Fe₃Pt) lay about as far below.", "r²SCAN can give a metal moments that are too large, or that the real one lacks, and can choose the wrong order."], "values": {"formation_energy_eV_per_atom": -0.265, "energy_above_hull_meV_per_atom": 0, "cohesive_energy_eV_per_atom": 5.56, "band_gap_eV": 0.0, "states_at_fermi_level_per_eV_per_atom": 0.74, "unenhanced_sommerfeld_coefficient_mJ_per_K2_per_mol_of_atoms": 1.76, "density_g_per_cm3": 8.53, "volume_Å3_per_atom": 17.42, "magnetic_order": "ferromagnetic", "kind_of_order_is_decided_in_this_method": true, "net_moment_μB_per_formula_unit": 2.03, "dimensions_of_bonding": 3, "is_polar": false, "nearest_neighbours_Å": {"Fe–Ru": 2.61, "Y–Ru": 3.04}, "neighbours": {"Y": "9 Ru (3 at 3.04 and 6 at 3.11 Å), 4 Y (1 at 3.14 and 3 at 3.27 Å) and 3 Fe at 3.14 Å", "Fe": "6 Ru at 2.61 Å and 6 Y at 3.14 Å [icosahedron]", "Ru": "2 Fe at 2.61 Å, 4 Ru at 2.68 Å and 6 Y (2 at 3.04 and 4 at 3.11 Å) [icosahedron]"}, "lowest_mixture_of_other_formulas": [{"formula": "YRu2", "space_group": "P6_3/mmc", "share_of_atoms": 0.625, "formation_energy_eV_per_atom": -0.314, "structure_is_from": "the Materials Project"}, {"formula": "Y3Ru2", "space_group": "I4/mmm", "share_of_atoms": 0.208, "formation_energy_eV_per_atom": -0.331, "structure_is_by_analogy": true}, {"formula": "Fe", "share_of_atoms": 0.167}], "energy_above_that_mixture_meV_per_atom": 0}, "structure": {"cell": {"a": 5.368, "c": 12.565}, "sites": [["Y", "6c", 0, 0, 0.3752], ["Fe", "3a", 0, 0, 0], ["Ru", "9d", 0.5, 0, 0.5]], "relaxed_in": "r²SCAN", "before_relaxation": {"source": "a calculated one from the Alexandria database", "space_group": "R-3m", "cell": {"a": 5.38, "c": 12.637}, "sites": [["Y", "6c", 0, 0, 0.375], ["Fe", "3a", 0, 0, 0], ["Ru", "9d", 0.5, 0, 0.5]]}}, "notes_on_the_results": {"notes": ["The relaxed crystal is itself among the listed phases, one built by analogy with a form of Ce₂FeRu₃."]}, "run_times": {"relaxation_and_ground_state": ["The learned potential PET-OMat, first guess at the structure, which DFT may not use (6 atoms): 6 s on 4 vCPUs (AMD EPYC).", "r²SCAN single point, 8 runs: from 5 s (6 atoms, 7×7×7 k-mesh, light settings) to 22 s (6 atoms, 1,024 k-points, spin-polarised) on 4 vCPUs (AMD EPYC), summing to 94 s.", "r²SCAN single point, 4 runs (spin-polarised): from 8 s (12 atoms, 216 k-points, light settings) to 78 s (24 atoms, 225 k-points) on 16 vCPUs (AMD EPYC), summing to 2.2 min.", "r²SCAN relaxation, 4 runs (spin-polarised): from 10 s (6 atoms, 7×7×7 k-mesh, 5 steps) to 65 s (24 atoms, 98 k-points, 5 steps) on 16 vCPUs (AMD EPYC), summing to 2.5 min.", "r²SCAN single point (12 atoms, 500 k-points, spin-polarised): 53 s on 16 vCPUs (AMD EPYC).", "r²SCAN single point with band energies (6 atoms, 1,024 k-points, bands at 247 k-points, spin-polarised): 18 s on 16 vCPUs (AMD EPYC).", "Together these used 1.7 vCPU-hours."]}}